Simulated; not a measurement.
{"property": "core-level binding energies and their shifts (XPS)", "surface": "hydroxylated monoclinic HfO₂(-111), with 2.3 terminal OH, 2.3 bridging OH and 2.3 H₂O per nm²", "species": "What this step leaves on the surface.", "step": "First ligand exchange, on hydroxylated monoclinic HfO₂(-111), with 2.3 terminal OH, 2.3 bridging OH and 2.3 H₂O per nm²: SiH₂(NEt₂)₂ binds at O–H and loses NEt₂ as HNEt₂", "equation": "O–H* + SiH₂(NEt₂)₂ → O–SiH₂(NEt₂)* + HNEt₂", "notation": "A star marks what is bound to the surface. NEt₂ is diethylamido.", "molecules": ["SiH₂(NEt₂)₂, bis(diethylamino)silane (BDEAS)", "HNEt₂, diethylamine"], "structure_from": "r²SCAN+rVV10 in our DFT code relaxed it, after a search with a learned potential. In that functional the step's energy is -1.29 eV, where a negative one is downhill. That doesn't show that the step occurs, and the product may have lower forms.", "series": ["Core levels after a step on several surfaces: SiH₂(NEt₂)₂ binds at X–H and loses NEt₂ as HNEt₂, changing the surface", "Core levels after a step on hydroxylated monoclinic HfO₂(-111), with 2.3 terminal OH, 2.3 bridging OH and 2.3 H₂O per nm²: SiH₂L₂ binds at O–H and loses L as HL, changing the ligand L"], "slab": "The slab was cut from the bulk crystal, with 3 trilayers, of which the lowest is held. Water was partly split on it, at places that were sought with the learned potential PET-MAD and ranked in r²SCAN+rVV10. Its back has the same ending, which is held too. Here its cell has 84 O, 36 Hf, 35 H, Si, 4 C and N in all, on 1.31 nm², which makes 0.76 of the added species per nm².", "definition": "A binding energy is the energy that takes one electron out of that atom's core shell, with the other electrons relaxed and the nuclei held, as in the main line of an X-ray photoelectron spectrum (XPS). It counts from the clean face's vacuum level, with the substrate's own lines held where they are on the clean face, as spectra are aligned in practice. A measured spectrum counts from the sample's Fermi level, and so lies several eV lower, so it's the distances between the lines here, the substrate's included, that compare with one. A shift is this line less the other, so that a positive one is a higher binding energy. Its initial-state part is the change in the depth of the shell's Kohn–Sham level without a hole, and its final-state part is the rest, which is negative where the hole is better screened. Satellites, multiplets and vibrations are left out.", "method": "Plane-wave PAW DFT in VASP 6.6.1, in r²SCAN, HSE06 and PBEsol, all on that one structure, with a cutoff of 450 eV, real-space projectors, Gaussian smearing of 0.05 eV, the Γ point, and the Coulomb kernel cut off across the vacuum. The PAW files are O, Hf_sv_GW, H, Si_GW, C and N_GW. Each energy is the difference of two self-consistent total energies, with and without the hole (ΔSCF). The hole is spherical and has no spin, and the rest of the core is frozen. The runs have no spin. The electron leaves the slab. Our own classical correction turns the thin slab, with a hole in every cell, into a thick solid with one hole. It treats the hole as a charge in a layered dielectric (after Komsa and Pasquarello, Phys. Rev. Lett. 110, 095505, 2013), whose permittivity is the slab's own answer to a field in r²SCAN. With a hole the bands' fillings are held, with few or no empty bands, so VASP's warnings of too few bands and of their order are expected. The energy is minimised until a step gains under 3 meV, or for at most 16 steps (twice, if those still gain over 30), in PBEsol from the ground state's orbitals, and then in each other functional from the last one's. That aims at the state which grows out of the ground state, though where the hole pulls an empty level down, electrons can drift into it. Charges are Bader's, from critic2, and count the hole's own. They're only a rough guide to a shift, since a hole makes its atom's basin swell, and the border between two atoms of one element moves easily. So a species' gain of Bader electrons overstates what the hole draws from the slab, most of all where its atom is bonded to the surface. A bond here is a distance within about 0.4 Å of the sum of two covalent radii. For H that is 0.3 Å, so a line's fragment may be named without an H that bridges to the surface.", "scale": "The calculation gives only differences, so each functional is made to match one measured line of each element, which no shift depends on: Si 2p3/2 at 107.1 eV in SiH4 gas (our estimate from the 107.3 eV that Ozaki et al., 2016 give for Si 2p, which we take for the doublet's centre); N 1s at 405.52 eV in NH3 gas (as given by Jana and Herbert, 2023); C 1s at 290.84 eV in CH4 gas (as given by Wang and Chong, 2025); Hf 4f7/2 at 14.2 eV from the Fermi level in hafnium (as given by the X-Ray Data Booklet), with HSE06 made to match r²SCAN on HfCl4 gas instead; O 1s at 539.9 eV in H2O gas (as given by Ozaki et al., 2016). ", "known_errors": "Our lab check was on OH, water and small molecules on oxides, half of them on TiO₂. r²SCAN missed 14 measured shifts between two lines of one element in one sample by 0.30 eV on average, or 11% of their mean size (HSE06 by 0.31 eV and PBEsol by 0.29 eV), and by 1.1 at most, and had the right sign in 14 of the 14 of 0.2 eV or more. It missed 4 distances between lines of unlike elements by 0.34 eV on average, or 0.16% (HSE06 by 0.26 eV and PBEsol by 0.53 eV), and by 0.5 at most. That met our own marks. It had no case like this one, with such a species on this sort of substrate, so these values' errors may be larger. A transition metal's own line in a compound is less sure: r²SCAN missed 6 measured shifts of Ti, Cr, Fe and Co between gases by 0.45 eV on average, or 18% (HSE06 by 0.30 eV). The scale of Hf is set in a metallic crystal, and carries over to other materials less well. On such scales r²SCAN's binding energies of gases were off from measurements by -0.1 to +0.1 eV for Sn, -1.2 to -0.3 eV for Ti, -1.1 to -0.3 eV for Cr, +0.3 to +0.4 eV for Fe and +0.2 to +0.9 eV for Co (at most 0.3%), and no other element was tested. A distance between such a line and another element's has that error too, and shifts between like compounds should be surer. On the molecules by which we chose the PAW files, r²SCAN's shifts differed on average from those of all-electron PySCF, whose whole core relaxes, by 0.18 eV for Si (7%; 6 molecules; 0.11 eV in the final-state part alone), 0.04 eV for N (1%; 8 molecules; 0.02 eV in the final-state part alone), 0.05 eV for C (1%; 10 molecules; 0.03 eV in the final-state part alone), 0.04 eV for Hf (2%; 3 molecules; 0.25 eV in the final-state part alone) and 0.03 eV for O (2%; 8 molecules; 0.05 eV in the final-state part alone). In tests on a few insulators and semiconductors, a line moved by 0.03 eV on average and 0.16 at most with the holes twice as far apart, at the same coverage (21 holes, in PBEsol); by 0.03 eV on average and 0.10 at most with a thicker slab (9 holes, in PBEsol); by 0.01 eV on average and 0.08 at most with a finer k-mesh (15 holes, in PBEsol); by 0.03 eV on average and 0.13 at most with a cutoff of 600 eV and exact projectors (9 holes, in r²SCAN). Between our thin slabs of one compound, the distance of the substrate's own lines from each other varies by up to about 0.4 eV (0.7 in SrTiO₃). No shift of a surface species from a free molecule was checked against measurements, and such a one also has the error of the face's vacuum level. The lines are for this coverage, and include the field of the species in the other cells. In three PBEsol tests outside metals, a quarter of the coverage moved a line by 0.14 to 0.37 eV, or 14 to 27% of the species' change to the vacuum level. A line also depends on its structure: bonds 0.02 Å shorter moved one molecule's Hf 4f by 0.22 eV.", "doubts_on_the_structure": ["Each line's atom is described by its bonds in the structure that was used."], "substrate": {"about": "Its own lines are of a hole on one atom near the clean slab's middle, which is only 5 Å under its outermost atoms, moved by their initial-state shifts to the mean of that element's atoms there.", "binding_energy_eV": {"Hf 4f7/2": {"r²SCAN": 20.85, "HSE06": 20.83, "PBEsol": 20.5}, "O 1s": {"r²SCAN": 534.74, "HSE06": 534.72, "PBEsol": 534.89}}, "standard_deviation_of_those_atoms'_levels_in_r²SCAN_eV": {"Hf": 0.04, "O": 0.27}, "electronic_permittivity_in_the_slab's_middle_in_r²SCAN": 4.5, "change_of_the_vacuum_level_from_the_clean_face's_in_r²SCAN_eV": -0.32}, "lines": [{"line": "Si 2p3/2", "atom": "Si1", "which_is": "Si in C4H12NSi, bonded to 2 H and N, and to O of the surface", "atoms_like_it_with_itself": 1, "bond_lengths_ang": {"H": [1.47, 1.49], "N": [1.78], "surface O": [1.61]}, "height_over_the_clean_face's_outermost_heavy_atom_ang": 0.9, "binding_energy_eV": {"r²SCAN": 105.88, "HSE06": 105.94, "PBEsol": 105.78}, "shifts": [{"from": "free SiH2(NEt2)2's Si bonded to 2 H and 2 N", "eV": {"r²SCAN": -0.23, "HSE06": -0.22, "PBEsol": -0.28}, "initial-state_part_in_r²SCAN_eV": 0.68, "final-state_part_in_r²SCAN_eV": -0.91}], "in_r²SCAN": {"bader_charge_without_and_with_the_hole_e": [2.89, 2.48], "species'_gain_of_bader_electrons_with_the_hole": 0.3, "correction_for_the_hole's_images_already_included_eV": 2.78}}, {"line": "N 1s", "atom": "N2", "which_is": "N in C4H12NSi, bonded to 2 C and Si, and to Hf of the surface", "atoms_like_it_with_itself": 1, "bond_lengths_ang": {"C": [1.48, 1.5], "Si": [1.78], "surface Hf": [2.78]}, "height_over_the_clean_face's_outermost_heavy_atom_ang": 0.8, "binding_energy_eV": {"r²SCAN": 403.52, "HSE06": 403.61, "PBEsol": 403.63}, "shifts": [{"from": "free SiH2(NEt2)2's N bonded to 2 C and Si", "eV": {"r²SCAN": -0.02, "HSE06": 0.03, "PBEsol": -0.07}, "initial-state_part_in_r²SCAN_eV": 1.18, "final-state_part_in_r²SCAN_eV": -1.2}], "in_r²SCAN": {"bader_charge_without_and_with_the_hole_e": [-1.49, -1.31], "species'_gain_of_bader_electrons_with_the_hole": 0.17, "correction_for_the_hole's_images_already_included_eV": 2.81}}, {"line": "C 1s", "atom": "C3", "which_is": "C in C4H12NSi, bonded to 2 H, N and C", "atoms_like_it_with_itself": 1, "bond_lengths_ang": {"H": [1.09, 1.09], "N": [1.5], "C": [1.53]}, "height_over_the_clean_face's_outermost_heavy_atom_ang": 1.2, "binding_energy_eV": {"r²SCAN": 290.22, "HSE06": 290.28, "PBEsol": 290.2}, "shifts": [{"from": "free SiH2(NEt2)2's C bonded to 2 H, N and C", "eV": {"r²SCAN": -0.94, "HSE06": -0.91, "PBEsol": -0.98}, "initial-state_part_in_r²SCAN_eV": 0.21, "final-state_part_in_r²SCAN_eV": -1.15}], "in_r²SCAN": {"bader_charge_without_and_with_the_hole_e": [0.3, -0.77], "species'_gain_of_bader_electrons_with_the_hole": 0.12, "correction_for_the_hole's_images_already_included_eV": 2.84}}, {"line": "C 1s", "atom": "C4", "which_is": "C in C4H12NSi, bonded to 2 H, N and C", "atoms_like_it_with_itself": 1, "bond_lengths_ang": {"H": [1.09, 1.1], "N": [1.48], "C": [1.52]}, "height_over_the_clean_face's_outermost_heavy_atom_ang": 1.7, "binding_energy_eV": {"r²SCAN": 290.74, "HSE06": 290.8, "PBEsol": 290.71}, "shifts": [{"from": "free SiH2(NEt2)2's C bonded to 2 H, N and C", "eV": {"r²SCAN": -0.42, "HSE06": -0.4, "PBEsol": -0.47}, "initial-state_part_in_r²SCAN_eV": 0.62, "final-state_part_in_r²SCAN_eV": -1.04}], "in_r²SCAN": {"bader_charge_without_and_with_the_hole_e": [0.36, -0.77], "species'_gain_of_bader_electrons_with_the_hole": 0.13, "correction_for_the_hole's_images_already_included_eV": 2.89}}, {"line": "C 1s", "atom": "C5", "which_is": "C in C4H12NSi, bonded to 3 H and C", "atoms_like_it_with_itself": 2, "bond_lengths_ang": {"H": [1.09, 1.09, 1.09], "C": [1.53]}, "height_over_the_clean_face's_outermost_heavy_atom_ang": 2.7, "binding_energy_eV": {"r²SCAN": 289.76, "HSE06": 289.8, "PBEsol": 289.74}, "shifts": [{"from": "free SiH2(NEt2)2's C bonded to 3 H and C", "eV": {"r²SCAN": -0.44, "HSE06": -0.41, "PBEsol": -0.48}, "initial-state_part_in_r²SCAN_eV": 0.38, "final-state_part_in_r²SCAN_eV": -0.82}], "in_r²SCAN": {"bader_charge_without_and_with_the_hole_e": [-0.03, -1.11], "species'_gain_of_bader_electrons_with_the_hole": 0.11, "range_of_the_like_atoms'_initial-state_shifts_from_this_one_eV": [0.0, 0.23], "correction_for_the_hole's_images_already_included_eV": 3.04}}, {"line": "Hf 4f7/2", "atom": "Hf6", "which_is": "surface Hf bonded to 6 O, and to N of the species", "atoms_like_it_with_itself": 1, "bond_lengths_ang": {"O": [2.05, 2.08, 2.15, 2.16, 2.17, 2.2], "species N": [2.78]}, "height_over_the_clean_face's_outermost_heavy_atom_ang": -1.9, "binding_energy_eV": {"r²SCAN": 21.2, "HSE06": 21.22, "PBEsol": 20.82}, "shifts": [{"from": "the substrate's own line", "eV": {"r²SCAN": 0.35, "HSE06": 0.39, "PBEsol": 0.32}, "initial-state_part_in_r²SCAN_eV": 0.33, "final-state_part_in_r²SCAN_eV": 0.02}], "in_r²SCAN": {"bader_charge_without_and_with_the_hole_e": [2.66, 2.77], "correction_for_the_hole's_images_already_included_eV": 2.46}}, {"line": "O 1s", "atom": "O7", "which_is": "surface O bonded to Hf, and to Si of the species", "atoms_like_it_with_itself": 1, "bond_lengths_ang": {"Hf": [2.1], "species Si": [1.61]}, "hydrogen_bonds": ["accepted from O, 1.61 Å from the H"], "height_over_the_clean_face's_outermost_heavy_atom_ang": -0.3, "binding_energy_eV": {"r²SCAN": 535.56, "HSE06": 535.51, "PBEsol": 535.63}, "shifts": [{"from": "the substrate's own line", "eV": {"r²SCAN": 0.82, "HSE06": 0.78, "PBEsol": 0.75}, "initial-state_part_in_r²SCAN_eV": 0.15, "final-state_part_in_r²SCAN_eV": 0.67}], "in_r²SCAN": {"bader_charge_without_and_with_the_hole_e": [-1.51, -0.88], "correction_for_the_hole's_images_already_included_eV": 2.63}}], "agreement_of_the_functionals": {"shifts_whose_sign_they_agree_on": 6, "shifts_whose_sign_they_disagree_on": 0, "other_shifts_within_0.1_eV_of_zero_in_one_or_more": 1, "their_mean_span": "0.07 eV, or 16% of the shifts' mean size"}, "clean_face's_top_atoms'_binding_energies_in_r²SCAN_eV": ["O bonded to 2 H and Hf, 0.0 Å deep: 537.98", "Hf bonded to 6 O, 2.1 Å deep: 21.13", "O bonded to H and Hf, 0.3 Å deep: 535.97", "O bonded to H and 2 Hf, 1.0 Å deep: 536.33", "Hf bonded to 7 O, 2.6 Å deep: 21.05", "O bonded to 3 Hf, 1.7 Å deep: 534.41", "O bonded to 4 Hf, 3.0 Å deep: 535.10", "O bonded to 3 Hf, 2.3 Å deep: 534.28"], "structure": {"about": "In Å, with z along the outward normal. The atoms with lines are numbered, and the rest of the species and the slab's nearest atoms follow.", "cell_ang": [[11.87, 0.0, 0.0], [-4.945, 11.033, 0.0], [0.0, 0.0, 25.0]], "atoms": ["Si1 0.00 0.00 0.00", "N2 1.25 1.26 -0.10", "C3 0.66 2.59 0.27", "C4 2.41 0.93 0.76", "C5 0.39 2.83 1.75", "Hf6 1.98 1.24 -2.79", "O7 -1.06 0.12 -1.21", "H 0.69 -1.30 0.11", "H -0.76 0.19 1.27", "C 3.49 1.99 0.75", "H 3.73 2.32 -0.26", "H 3.20 2.89 1.30", "H 4.40 1.61 1.22", "H 2.82 -0.02 0.41", "H 2.08 0.76 1.80", "H 1.32 3.37 -0.10", "H -0.27 2.70 -0.29", "H 1.30 2.83 2.35", "H -0.30 2.10 2.18", "H -0.07 3.81 1.86", "H -2.53 0.72 -0.91", "H 4.23 0.72 -1.23", "O 3.02 0.42 -4.36", "O 3.34 2.82 -2.90", "Hf -0.98 -0.29 -3.26", "O 0.27 1.27 -4.08", "O 0.89 3.07 -2.48", "O 1.06 -0.72 -2.61", "H 2.57 -1.94 -0.78", "O 3.69 0.22 -1.85", "H 3.84 4.54 -0.93", "O 2.91 4.95 -0.97", "O 2.23 -2.83 -0.93", "O 5.26 4.03 -1.29", "O -3.43 1.17 -0.92", "H -1.44 4.74 -1.45", "H 5.94 3.71 -0.69", "O -1.96 4.02 -1.86", "O -2.93 -0.86 -2.95", "O -2.13 1.55 -3.35", "H -3.22 2.11 -0.90", "H -2.13 -2.91 -1.26", "H 3.09 5.91 -1.00", "H 3.04 -3.43 -0.91"]}, "run_times": ["the ground state of a slab in VASP, in PBEsol and then r²SCAN and then HSE06, with its answer to a field (161 atoms): 3,721 s on 16 vCPUs (AMD EPYC).", "a core hole of a slab in VASP, in PBEsol and then r²SCAN and then HSE06, 7 runs (161 atoms): 2,130 to 2,799 s each on 16 vCPUs (AMD EPYC, Intel Xeon)."]}